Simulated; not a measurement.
{"formula": "Y2CoMnO6", "space_group": "P2_1/c", "property": "band gap and magnetic moments under pressure", "method": {"name": "r²SCAN+U (U = 2.3 eV on Co and 1.7 eV on Mn), from cells of slightly less and more volume with the shape and atoms relaxed, at 0 K", "program": "dft", "known_error": "In our tests of r²SCAN on nine mostly stiff crystals without moments, the gap's dE/d ln V was on average 1.0 eV from the measured one and its dE/dP 7 meV per GPa, though a soft crystal's error per GPa can be many times that, and those tests say nothing of a magnet's slopes."}, "notes": ["The remaining notes are on the crystal's structure and ground state.", "In our tests on oxides, the gap in r²SCAN with a U missed measured ones by 0.5 eV on average, and was about as often too wide as too narrow.", "r²SCAN+U can choose the wrong magnetic order, or give one to a crystal that really has none."], "caution": "Some of these results are doubtful; see the notes after them.", "structure": {"cell": {"a": 5.243, "b": 5.578, "c": 9.137, "beta": 124.7}, "sites": [["Y", "4e", 0.2294, 0.0718, 0.749], ["Co", "2a", 0, 0, 0], ["Mn", "2d", 0.5, 0, 0.5], ["O", "4e", 0.1517, 0.186, 0.4481], ["O", "4e", 0.2616, 0.7095, 0.4417], ["O", "4e", 0.3679, 0.0377, 0.2592]], "relaxed_in": "r²SCAN+U (U = 2.3 eV on Co and 1.7 eV on Mn)", "starting_structure": "a calculated one from the Materials Project"}, "values": {"gap_slope_with_pressure_meV_per_GPa": 3.7, "gap_slope_with_log_volume_eV": -0.7, "least_direct_gap_slope_with_log_volume_eV": null, "log_moment_slope_with_log_volume": 0.21, "hydrostatic_bulk_modulus_GPa": 190}, "ground_state": {"method": "r²SCAN+U", "program": "dft", "energy_above_hull_meV_per_atom": 0, "band_gap_eV": 1.85, "magnetic_order": "ferromagnetic"}, "notes_on_the_results": {"notes": ["With 2% less and more volume (steps of 0.02 in ln V), and the shape and atoms relaxed, in the same magnetic order, the pressure changes by +3.97 and −3.63 GPa, which is a bulk modulus of 190 GPa. Each 1% of volume changes a by 0.36%, b by 0.28% and c by 0.37%, and the angles too.", "The r²SCAN+U gap changes by +12 meV when squeezed and by −16 meV when stretched, so dE/d ln V is −0.70 eV and dE/dP is 3.7 meV per GPa.", "The least direct gap changes by +11 meV when squeezed and by −19 meV when stretched. Those make no single slope. The squeezed side alone gives a dE/d ln V of −0.54 eV and the stretched side −0.95, and neither counts as a result.", "The integral of the spin density's size, which is 0.64 μB per atom, changes by −0.41% when squeezed and by +0.44% when stretched, so d ln m/d ln V is 0.21. The net moment doesn't change.", "A slope of under 1 eV in the volume is within the method's error, so even its sign is unsure."]}, "run_times": {"this_property": ["r²SCAN+U relaxation in a fixed cell, 9 runs (20 atoms, 200 k-points, spin-polarised): from 27 s (2 steps) to 69 s (4 steps) on 16 vCPUs (AMD EPYC), summing to 7.8 min.", "r²SCAN+U single point with band energies, 3 runs (20 atoms, 200 k-points, spin-polarised): from 26 s (bands at 71 k-points) to 31 s (bands at 55 k-points) on 16 vCPUs (AMD EPYC), summing to 87 s.", "Together these used 2.5 vCPU-hours."]}}